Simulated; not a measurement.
{"series": "Guests put into the same voids of amorphous Ta₂N, in which only the guest changes", "guest": "In", "host": "amorphous Ta₂N", "what": "One extra In atom, put in turn into each cell's roomiest void and the roomiest that lies 4.5 Å or more from that, and the lowest way that was found out of the place in which it comes to rest. That can be the site of a host atom, which it has pushed away. These are single hops, often uphill or with neighbours moving too, and not a path across the film.", "method": "Plane-wave PAW DFT in our DFT code, in neutral cells at the host's own lattice, with a Gaussian smearing of 0.1 eV and no vibrational terms. r²SCAN relaxed the atoms to about 0.025 eV/Å, and ran climbing-image elastic bands to 0.06, at the one k-point (¼, ¼, ¼) and without the program's default test that a top has only one unstable direction. Its energies are single points with a search for lower electronic states, on a shifted 2×2×2 mesh, with a smooth cutoff centred on 510 eV, and are extrapolated to no smearing. PBEsol and RPBE have the same structures, scaled to the host's volume in that functional, with no relaxation or search of their own, so a very low barrier can come out negative. They start from r²SCAN's state, or for a foreign guest from V to Ni afresh, with a moment on it.", "search": "The learned potential PET-MAD-S 1.6 let the guest fall, up to six times, to any lower state that it found within 2 Å or behind a barrier under 0.3 eV. It then pulled it in up to 16 directions until it rested in a well 2 Å or more away, and relaxed up to six of those paths. r²SCAN ran up to four of the lowest. From r²SCAN's start, another learned potential then made bands to up to 32 points around the guest, and r²SCAN ran up to three of the lowest. Where r²SCAN met a lower start, both searches proposed again from there, for up to six rounds in all. r²SCAN's lowest band from the last start that moves the guest 1.8 Å or more is given, with any that ends in a well preferred.", "definitions": "The solution energy is the cell's with the guest, less the host's and that of an atom of the guest's element. Where the host relaxed to a lower state once the guest was taken out, that state is the reference (host_settled_by_eV). The barrier is the path's top over its start, and the top over the element is the sum of those two. Any settling of the glass along the path counts in its top and end. Where the guest's resting place includes the chief moves of a still lower state, which the same cell reached once a guest was taken out in another run, that one is the reference (host_settled_in_another_run_by_eV). An element's reference is its crystal, relaxed in each functional: body-centred tetragonal In. A rate is (kT/h) exp(−barrier/kT), with that prefactor assumed, for a guest that is already at the start. It ignores the hop back, and so is no rate of diffusion. Neighbours lie within 0.45 Å of the sum of the two covalent radii. Charges and volumes are Bader's, and are null where the program warned of unstable basins at or beside the guest, and for Be, whose charges proved erratic. Moments are Hirshfeld's, and in a host that is otherwise no magnet a small one on the cell alone may be an artefact. atoms_near lists those within 3.6 Å of the guest, by their x, y and z from it in Å. band is at the one k-point, and gives each image's distance of the guest from its start in Å, and its energy in eV. Of the other bands, an unfinished one was usually stopped as too high, so its top is no saddle, and one to no well ends under 0.05 eV below its top. band's_warnings are the program's own codes. estimated_change_at_a_relaxed_volume_eV comes from the pressures and the bulk modulus, and isn't included in any value.", "lab_check": "This missed its check. It rests on three loose measurements of Cu's activation energy, with a mark of 25% on average. The last probably includes the energy of solution, and our mean top over the element is 58% under it. We found no value that we could use for amorphous Ta–N, Ta–Si–N, Ti–Si–N, W–N or a carbide. In 32 scored cases in metallic glasses the same barrier was on average 53% off, and too low in all. So these single hops' barriers and rates shouldn't be taken for those of long-range diffusion. No solution energy was checked.", "known_errors": "Sites differ, so in nitrides and carbides a case's mean solution energy has a standard error of about 0.24 eV (34% of its typical size), and its mean barrier one of 0.23 eV (18%). In other hosts those are 0.16 eV (26%) and 0.18 eV (16%). A missed path leaves a barrier too high, and a missed site leaves a solution energy too high and usually its barrier too low. A settling of the glass that no run exposed counts as binding, and leaves a solution energy too low. The later rounds of the search lowered the first round's top by over 0.1 eV in 161 of 791 voids. In 5% of hops the motion across the top is chiefly the host's, so the barrier of the guest's own step may differ. In 15 cases, a search twice as hard from another seed moved 90 solution energies by a mean of 0.24 eV (31% of their mean size): 22 down and 14 up by over 0.1 eV, and at worst by 2.0. It moved 88 barriers by a mean of 0.29 eV (22% of their mean size): 22 down and 24 up by over 0.1 eV, and at worst by 2.5. It moved those 15 cases' mean barriers by a mean of 0.16 eV (12% of their mean size). Going from the one k-point to the mesh moved 1309 barriers of voids and vacancies by a mean of 0.05 eV (5% of their mean size), and a 3×3×3 mesh then moved 16 voids' barriers by a mean of 0.02 eV (1% of their mean size). VASP's r²SCAN, on the same structures, differed from 23 barriers by a mean of 0.005 eV (0.5% of their mean size). The test of a top's order left 13 voids' barriers unchanged, 12 of them in metallic glasses. Three more, in trial cells of nitrides, gave no comparison, as the repeat found a lower start. No larger cell was tried.", "the_host": {"cells": "3 periodic cells with no surface, chosen from four or five for a low energy and no strong Bragg peak, though so small a cell can be partly ordered or demixed. Learned potentials quenched them from the melt (NEP89, under 1 GPa, at about 600 K/ps; PET-MAD-S 1.6 at about 3000 K/ps), with springs to keep hot anions from pairing. The learned PET-MAD-S 1.6 annealed each briefly and kept whichever of 460 or more local disturbances, swaps of unlike atoms among them, lowered it, and r²SCAN relaxed it to about zero stress. Such a glass can still settle further, and a deposited film can be more porous, less pure or crystalline.", "atoms_in_a_cell": {"N": 36, "Ta": 72}, "in_r²SCAN_without_spin": {"density_g_cm3": 14.87, "one_cell's_rough_bulk_modulus_GPa": 240, "states_at_the_Fermi_level_per_eV_and_atom": 0.42, "mean_Bader_charges_e": {"N": -1.76, "Ta": 0.88}}}, "over_the_voids": {"solution_energy_eV": {"count": 6, "mean": {"r²SCAN": 1.42, "PBEsol": 1.2, "RPBE": 1.58}, "r²SCAN's_range": [0.31, 2.31], "r²SCAN's_standard_error": 0.29, "methods'_agreement_beyond_0.05_eV": {"on_each_member's_sign": {"agree": 6, "disagree": 0}, "on_each_pair's_order": {"agree": 13, "disagree": 0, "too_close_to_tell": 2}}}, "barrier_eV": {"count": 6, "mean": {"r²SCAN": 1.95, "PBEsol": 1.91, "RPBE": 1.79}, "r²SCAN's_range": [1.44, 3.08], "r²SCAN's_standard_error": 0.26, "methods'_agreement_beyond_0.05_eV": {"on_each_member's_sign": {"agree": 6, "disagree": 0}, "on_each_pair's_order": {"agree": 13, "disagree": 1, "too_close_to_tell": 1}}}, "top_over_the_element_eV": {"count": 6, "mean": {"r²SCAN": 3.37, "PBEsol": 3.11}, "r²SCAN's_range": [2.58, 4.24], "r²SCAN's_standard_error": 0.22, "methods'_agreement_beyond_0.05_eV": {"on_each_member's_sign": {"agree": 6, "disagree": 0}, "on_each_pair's_order": {"agree": 11, "disagree": 1, "too_close_to_tell": 3}}}}, "voids": [{"cell": 1, "barrier_eV": {"PBEsol": 2.13, "RPBE": 2.16}, "end_over_start_eV": {"PBEsol": 0.62, "RPBE": 0.8}, "log10_of_the_hop's_rate_per_s": {"100 °C": {"r²SCAN": -17.0, "PBEsol": -15.9, "RPBE": -16.3, "spread": 1.1}, "400 °C": {"r²SCAN": -3.4, "PBEsol": -2.8, "RPBE": -3.1, "spread": 0.6}}, "host_settled_in_another_run_by_eV": {"r²SCAN": 0.23}, "in_r²SCAN": {"start's_distance_from_the_void_Å": 0.4, "at_the_start": {"neighbours": {"Ta": {"count": 7, "shortest_Å": 2.76, "mean_Å": 2.89}}, "charge_e": -0.22, "volume_Å³": 20.7, "moment_μB": 0.0, "atoms_near": "N -2.18 -1.09 1.03; N 2.60 0.06 -0.82; Ta -1.97 1.53 1.19; Ta 1.28 1.30 -2.14; Ta 1.88 -1.94 -0.91; Ta -0.70 -0.96 2.61; Ta -1.20 -2.69 -0.18; Ta 2.51 -0.18 1.60; N -0.77 0.57 -2.83; Ta -0.36 -1.47 -2.58; N 1.63 2.63 -0.62; N -1.54 2.81 -0.26"}, "host_atoms_displaced_over_1_Å_at_the_start": {"N": 4, "Ta": 2}, "rise_in_the_cell's_pressure_on_insertion_GPa": 3.01, "estimated_change_at_a_relaxed_volume_eV": {"solution_energy": -0.11, "barrier": 0.02}, "at_the_top": {"neighbours": {"N": {"count": 1, "shortest_Å": 2.51, "mean_Å": 2.51}, "Ta": {"count": 7, "shortest_Å": 2.69, "mean_Å": 2.96}}, "charge_e": -0.2, "volume_Å³": 20.9, "moment_μB": 0.0, "atoms_near": "N -1.54 1.25 -1.53; Ta -2.24 -0.66 -1.34; Ta 1.75 2.06 0.08; Ta -0.96 -2.22 1.33; Ta 2.43 -1.33 0.35; N 1.54 1.45 -1.91; Ta -0.78 1.18 2.56; N -2.08 1.94 1.25; N 1.08 2.14 2.14; N 2.40 -1.13 -2.04; Ta -0.19 2.82 -1.84; N 3.29 0.55 0.48; N -0.55 -0.96 3.20; N -2.41 -2.51 -0.29; Ta 1.10 0.05 -3.33"}, "moving_most_across_the_top": "Ta, 2.7 Å from the guest", "at_the_end": {"neighbours": {"N": {"count": 2, "shortest_Å": 2.16, "mean_Å": 2.33}, "Ta": {"count": 10, "shortest_Å": 2.87, "mean_Å": 3.16}}, "charge_e": 0.02, "volume_Å³": 20.9, "moment_μB": 0.0}, "jump_Å": 3.11, "neighbours_left_behind": 5, "other_atoms_that_moved_over_1_Å": ["Ta 2.3", "N 1.7"], "band": [[0.0, 0.0], [0.4, 0.24], [1.08], [1.6, 1.75], [1.7, 2.14], [1.8, 1.33], [2.0, 1.38], [2.0, 1.49], [2.2, 1.23], [2.7, 1.09], [3.1, 0.86]], "other_bands'_tops_eV": ["3.60 (unfinished)", "4.66 (unfinished)", "8.14 (unfinished)"], "moved_with_spin": false, "rise_in_the_cell's_pressure_from_start_to_top_GPa": -0.26}}, {"cell": 1, "doubts": ["Some of these results are doubtful; see the notes after them."], "solution_energy_eV": {"r²SCAN": 1.07, "PBEsol": 0.91, "RPBE": 1.28}, "barrier_eV": {"r²SCAN": 1.51, "PBEsol": 1.54, "RPBE": 1.44}, "top_over_the_element_eV": {"r²SCAN": 2.58, "PBEsol": 2.45, "RPBE": 2.72}, "end_over_start_eV": {"r²SCAN": 0.34, "PBEsol": 0.36, "RPBE": 0.41}, "log10_of_the_hop's_rate_per_s": {"100 °C": {"r²SCAN": -7.5, "PBEsol": -7.9, "RPBE": -6.5, "spread": 1.4}, "400 °C": {"r²SCAN": 1.9, "PBEsol": 1.6, "RPBE": 2.4, "spread": 0.8}}, "in_r²SCAN": {"start's_distance_from_the_void_Å": 0.5, "at_the_start": {"neighbours": {"Ta": {"count": 10, "shortest_Å": 2.66, "mean_Å": 2.98}}, "charge_e": -0.51, "volume_Å³": 19.6, "moment_μB": 0.0, "atoms_near": "Ta 1.87 1.16 -1.50; Ta 0.86 -2.10 1.49; Ta -1.74 2.11 0.02; Ta -0.27 -0.59 -2.69; N -1.33 -1.06 2.27; Ta 0.14 0.35 2.81; N -1.82 -1.68 -1.49; N 2.57 1.28 0.53; Ta -2.46 -1.52 0.50; Ta 0.93 2.75 0.99; Ta 2.19 -1.92 -1.02; N 1.96 -0.65 2.58; Ta -0.58 -3.27 -1.05; Ta -2.96 0.06 -1.85"}, "host_atoms_displaced_over_1_Å_at_the_start": {"N": 1}, "rise_in_the_cell's_pressure_on_insertion_GPa": 2.31, "estimated_change_at_a_relaxed_volume_eV": {"solution_energy": -0.11, "barrier": -0.05}, "at_the_top": {"neighbours": {"Ta": {"count": 9, "shortest_Å": 2.64, "mean_Å": 2.92}}, "charge_e": -0.66, "volume_Å³": 20.6, "moment_μB": 0.0, "atoms_near": "Ta 1.64 1.16 -1.71; Ta 0.79 -2.16 1.44; Ta -1.74 2.15 -0.07; Ta -0.01 0.28 2.76; Ta -0.41 -0.60 -2.71; N -1.47 -1.14 2.28; N -1.91 -1.69 -1.48; Ta -2.55 -1.51 0.50; Ta 2.09 -1.89 -1.05; Ta 0.93 2.75 0.95; N 1.82 -0.75 2.60; Ta -0.66 -3.28 -1.07; N 2.87 1.79 1.01; Ta -3.07 0.04 -1.87"}, "moving_most_across_the_top": "N, 3.5 Å from the guest", "at_the_end": {"neighbours": {"Ta": {"count": 9, "shortest_Å": 2.67, "mean_Å": 2.85}}, "charge_e": -0.71, "volume_Å³": 20.3, "moment_μB": 0.0}, "jump_Å": 2.22, "neighbours_left_behind": 5, "other_atoms_that_moved_over_1_Å": ["N 2.2", "N 1.0", "N 1.0"], "band": [[0.0, 0.0], [0.1, 0.54], [0.1, 1.51], [0.2, 1.22], [0.1, 0.64], [0.1, 0.52], [0.2, 0.62], [0.6, 0.71], [1.2, 0.82], [1.8, 0.42], [2.2, 0.15]], "other_bands'_tops_eV": ["1.93 (unfinished)", "2.55 (unfinished)", "3.28 (unfinished)", "4.78 (unfinished)"], "moved_with_spin": false, "rise_in_the_cell's_pressure_from_start_to_top_GPa": 0.48}, "notes_on_the_results": {"doubts": ["The motion across the top is chiefly that of other atoms, so the barrier of the hopping atom's own step may differ."]}}, {"cell": 2, "solution_energy_eV": {"r²SCAN": 2.31, "PBEsol": 2.22, "RPBE": 2.52}, "barrier_eV": {"r²SCAN": 1.92, "PBEsol": 1.99, "RPBE": 1.67}, "top_over_the_element_eV": {"r²SCAN": 4.24, "PBEsol": 4.21, "RPBE": 4.19}, "end_over_start_eV": {"r²SCAN": 1.47, "PBEsol": 1.54, "RPBE": 1.28}, "log10_of_the_hop's_rate_per_s": {"100 °C": {"r²SCAN": -13.1, "PBEsol": -14.0, "RPBE": -9.7, "spread": 4.3}, "400 °C": {"PBEsol": -1.7, "RPBE": 0.6}}, "in_r²SCAN": {"start's_distance_from_the_void_Å": 1.2, "at_the_start": {"neighbours": {"Ta": {"count": 11, "shortest_Å": 2.66, "mean_Å": 3.02}}, "charge_e": -0.63, "volume_Å³": 19.9, "moment_μB": 0.0, "atoms_near": "Ta 2.17 -0.77 1.33; Ta -2.32 -0.05 -1.34; Ta 1.74 2.06 0.14; Ta 0.48 1.24 -2.50; Ta -0.75 -2.29 1.56; Ta -2.44 0.56 1.58; N -0.23 -2.93 -0.57; N -2.59 -1.37 0.67; Ta 0.02 -1.85 -2.48; Ta 0.07 0.52 3.06; Ta 2.64 -0.64 -1.86; N -1.78 1.94 -2.08; N 1.51 2.17 2.30; Ta -2.08 2.84 -0.23; Ta 1.75 -3.07 -0.08"}, "host_atoms_displaced_over_1_Å_at_the_start": {"Ta": 1}, "rise_in_the_cell's_pressure_on_insertion_GPa": 3.76, "estimated_change_at_a_relaxed_volume_eV": {"solution_energy": -0.28, "barrier": -0.11}, "at_the_top": {"neighbours": {"Ta": {"count": 10, "shortest_Å": 2.67, "mean_Å": 2.93}}, "charge_e": -0.76, "volume_Å³": 20.1, "moment_μB": 0.0, "atoms_near": "Ta 1.70 0.50 2.00; Ta -1.33 -0.44 -2.29; Ta -2.22 1.56 -0.17; Ta 2.46 0.52 -1.13; Ta -0.94 -1.00 2.46; Ta 1.64 -2.13 0.90; Ta 0.25 2.39 -1.70; N -0.95 -2.75 0.91; Ta 0.00 -2.95 -1.11; N 1.22 0.86 -2.78; N -3.09 -0.13 -0.78; N 3.10 -0.38 0.73; N -2.75 -0.06 1.72; Ta -2.72 -1.80 0.26; Ta 1.20 3.09 1.08"}, "moving_most_across_the_top": "the guest", "at_the_end": {"neighbours": {"Ta": {"count": 11, "shortest_Å": 2.51, "mean_Å": 2.94}}, "charge_e": -0.48, "volume_Å³": 17.8, "moment_μB": 0.0}, "jump_Å": 2.61, "neighbours_left_behind": 4, "other_atoms_that_moved_over_1_Å": ["Ta 1.6", "N 1.1", "Ta 1.1", "Ta 1.1", "N 1.0", "N 1.0"], "band": [[0.0, 0.0], [0.2, 0.18], [0.2, 0.83], [0.1, 0.99], [0.3, 1.24], [0.9, 1.65], [1.6, 1.95], [2.0, 1.57], [2.2, 1.65], [2.5, 1.32], [2.6, 1.65]], "band's_warnings": ["neb_end_point"], "other_bands'_tops_eV": ["2.12 (unfinished)", "2.13 (unfinished)", "3.30 (unfinished)", "3.89 (unfinished)"], "moved_with_spin": false, "rise_in_the_cell's_pressure_from_start_to_top_GPa": 0.7}}, {"cell": 2, "took_the_site_of_a_host_atom": "N", "doubts": ["Some of these results are doubtful; see the notes after them."], "solution_energy_eV": {"r²SCAN": 1.81, "PBEsol": 1.37, "RPBE": 1.73}, "barrier_eV": {"r²SCAN": 1.44, "PBEsol": 1.48, "RPBE": 1.34}, "top_over_the_element_eV": {"r²SCAN": 3.25, "PBEsol": 2.84, "RPBE": 3.07}, "end_over_start_eV": {"r²SCAN": 0.71, "PBEsol": 0.93, "RPBE": 0.87}, "log10_of_the_hop's_rate_per_s": {"100 °C": {"r²SCAN": -6.6, "PBEsol": -7.1, "RPBE": -5.3, "spread": 1.8}, "400 °C": {"r²SCAN": 2.3, "PBEsol": 2.1, "RPBE": 3.1, "spread": 1.0}}, "in_r²SCAN": {"at_the_start": {"neighbours": {"Ta": {"count": 10, "shortest_Å": 2.69, "mean_Å": 3.08}}, "charge_e": -0.17, "volume_Å³": 19.4, "moment_μB": 0.0, "atoms_near": "Ta -0.51 0.49 -2.59; N -0.35 -2.60 -0.64; Ta -1.47 -1.95 1.35; Ta 2.81 -0.15 0.08; Ta 0.83 -0.29 2.71; N -1.31 -0.16 2.60; Ta 1.67 2.19 -0.97; N -2.42 1.64 -0.38; N 2.15 -1.54 -1.38; N -2.98 -0.99 0.23; N 2.49 1.75 0.87; N -0.13 2.42 -2.06; Ta -1.18 2.90 0.64; Ta -2.10 -1.92 -1.53; Ta -2.86 0.76 1.52; Ta 1.55 -3.07 -0.05; Ta 0.64 -2.20 -2.73"}, "host_atoms_displaced_over_1_Å_at_the_start": {"N": 2}, "rise_in_the_cell's_pressure_on_insertion_GPa": 3.66, "estimated_change_at_a_relaxed_volume_eV": {"solution_energy": -0.26, "barrier": -0.11}, "at_the_top": {"neighbours": {"Ta": {"count": 8, "shortest_Å": 2.73, "mean_Å": 2.95}}, "charge_e": -0.41, "volume_Å³": 20.9, "moment_μB": 0.0}, "moving_most_across_the_top": "N, 3.4 Å from the guest", "at_the_end": {"neighbours": {"Ta": {"count": 8, "shortest_Å": 2.61, "mean_Å": 2.86}}, "charge_e": -0.76, "volume_Å³": 22.5, "moment_μB": 0.0}, "jump_Å": 2.04, "neighbours_left_behind": 5, "other_atoms_that_moved_over_1_Å": ["N 2.2", "N 1.5"], "band": [[0.0, 0.0], [0.2, 0.42], [0.3, 0.21], [0.2, 0.24], [0.3, 0.5], [0.4], [0.4, 0.92], [0.7, 0.51], [0.9, 0.43], [0.72], [2.0, 0.8]], "band's_warnings": ["neb_end_point"], "moved_with_spin": false, "rise_in_the_cell's_pressure_from_start_to_top_GPa": 0.69}, "notes_on_the_results": {"doubts": ["The motion across the top is chiefly that of other atoms, so the barrier of the hopping atom's own step may differ."]}}, {"cell": 3, "solution_energy_eV": {"r²SCAN": 0.31, "PBEsol": 0.17, "RPBE": 0.63}, "barrier_eV": {"r²SCAN": 3.08, "PBEsol": 2.61, "RPBE": 2.72}, "top_over_the_element_eV": {"r²SCAN": 3.39, "PBEsol": 2.78, "RPBE": 3.34}, "end_over_start_eV": {"r²SCAN": 0.96, "PBEsol": 0.88, "RPBE": 0.75}, "log10_of_the_hop's_rate_per_s": {"100 °C": {"r²SCAN": -28.7, "PBEsol": -22.4, "RPBE": -23.8, "spread": 6.3}, "400 °C": {"r²SCAN": -9.9, "PBEsol": -6.4, "RPBE": -7.2, "spread": 3.5}}, "in_r²SCAN": {"start's_distance_from_the_void_Å": 0.3, "at_the_start": {"neighbours": {"N": {"count": 1, "shortest_Å": 2.45, "mean_Å": 2.45}, "Ta": {"count": 10, "shortest_Å": 2.66, "mean_Å": 2.95}}, "charge_e": -0.33, "volume_Å³": 18.6, "moment_μB": 0.0, "atoms_near": "N 1.88 -0.92 1.27; N 1.86 1.59 -1.04; Ta -1.18 1.95 1.38; Ta -0.41 -2.47 -0.95; Ta -2.17 -1.36 1.23; Ta -1.62 0.01 -2.35; Ta 1.50 -0.09 -2.50; Ta 0.09 2.44 -1.71; Ta 2.94 0.54 0.31; Ta 0.73 0.05 2.94; Ta 0.52 -2.47 1.82; N 0.71 2.34 2.18; N -2.83 0.68 1.64; Ta 2.50 -2.24 -0.37; N 1.37 -2.30 -2.18; N -1.30 3.23 -0.15"}, "host_atoms_displaced_over_1_Å_at_the_start": {}, "rise_in_the_cell's_pressure_on_insertion_GPa": 2.17, "estimated_change_at_a_relaxed_volume_eV": {"solution_energy": -0.1, "barrier": -0.03}, "at_the_top": {"neighbours": {"Ta": {"count": 9, "shortest_Å": 2.79, "mean_Å": 2.97}}, "charge_e": -0.65, "volume_Å³": 22.4, "moment_μB": 0.0, "atoms_near": "Ta 1.13 -2.54 0.22; Ta -0.70 0.04 -2.73; Ta -0.67 -1.46 2.37; Ta 0.27 1.63 2.40; Ta -1.42 2.55 -0.35; Ta 1.60 2.33 -0.84; Ta -2.69 0.44 1.25; Ta -2.45 -1.99 -0.33; N 1.47 1.07 -2.61; N 0.30 3.02 0.95; N -1.40 0.52 2.86; Ta 2.91 -0.11 -1.48; N -0.88 -3.22 0.68; N 3.16 1.39 0.16; Ta -3.12 0.44 -1.68"}, "moving_most_across_the_top": "Ta, 2.8 Å from the guest", "at_the_end": {"neighbours": {"Ta": {"count": 11, "shortest_Å": 2.89, "mean_Å": 3.14}}, "charge_e": -0.33, "volume_Å³": 22.8, "moment_μB": 0.0}, "jump_Å": 2.54, "neighbours_left_behind": 6, "other_atoms_that_moved_over_1_Å": ["Ta 2.7", "Ta 1.4", "Ta 1.0"], "band": [[0.0, 0.0], [0.4, 0.39], [0.8, 1.29], [2.18], [1.6, 2.77], [1.8, 2.99], [2.0, 2.79], [2.1, 2.16], [2.4, 1.29], [2.5, 1.0], [2.5, 0.87]], "other_bands'_tops_eV": ["3.97 (unfinished)", "4.68 (unfinished)", "4.75 (unfinished)"], "moved_with_spin": false, "rise_in_the_cell's_pressure_from_start_to_top_GPa": 0.36}}, {"cell": 3, "took_the_site_of_a_host_atom": "N", "solution_energy_eV": {"r²SCAN": 1.85, "PBEsol": 1.54, "RPBE": 2.05}, "barrier_eV": {"r²SCAN": 1.56, "PBEsol": 1.71, "RPBE": 1.38}, "top_over_the_element_eV": {"r²SCAN": 3.4, "PBEsol": 3.25, "RPBE": 3.42}, "end_over_start_eV": {"r²SCAN": 1.33, "PBEsol": 1.39, "RPBE": 1.18}, "log10_of_the_hop's_rate_per_s": {"100 °C": {"r²SCAN": -8.1, "PBEsol": -10.2, "RPBE": -5.7, "spread": 4.5}, "400 °C": {"r²SCAN": 1.5, "PBEsol": 0.4, "RPBE": 2.8, "spread": 2.4}}, "in_r²SCAN": {"start's_distance_from_the_void_Å": 2.5, "at_the_start": {"neighbours": {"Ta": {"count": 9, "shortest_Å": 2.64, "mean_Å": 2.9}}, "charge_e": -0.63, "volume_Å³": 20.3, "moment_μB": 0.0, "atoms_near": "Ta -1.87 -1.35 -1.28; Ta 2.65 -0.21 0.23; Ta -1.78 1.94 0.47; Ta 1.57 2.26 -0.42; Ta 0.15 -1.65 2.29; Ta 0.86 -2.64 -0.82; N -2.53 0.76 -1.27; Ta 1.08 1.29 2.45; N 1.95 -0.60 2.27; Ta 1.55 0.31 -2.68; N 2.51 -1.32 -1.59; N -1.13 -3.15 -0.41; N -0.87 2.36 2.37; N 0.96 2.39 -2.38; Ta -1.71 0.38 3.05"}, "host_atoms_displaced_over_1_Å_at_the_start": {"N": 2, "Ta": 2}, "rise_in_the_cell's_pressure_on_insertion_GPa": 2.72, "estimated_change_at_a_relaxed_volume_eV": {"solution_energy": -0.15, "barrier": -0.12}, "at_the_top": {"neighbours": {"N": {"count": 2, "shortest_Å": 2.41, "mean_Å": 2.47}, "Ta": {"count": 9, "shortest_Å": 2.7, "mean_Å": 2.97}}, "charge_e": -0.13, "volume_Å³": 19.0, "moment_μB": 0.0, "atoms_near": "N 1.59 1.76 -0.43; N -2.16 -0.28 1.29; Ta -1.29 -2.23 0.81; Ta 2.56 -0.23 -0.94; Ta -0.83 0.70 2.51; Ta -1.83 0.18 -2.12; Ta 0.52 1.76 -2.17; Ta 2.03 1.48 1.56; Ta -2.43 1.95 0.29; N -0.80 -1.43 -2.74; Ta 0.19 -2.93 -1.65; Ta 0.33 3.40 0.39; N 2.92 -2.03 0.35"}, "moving_most_across_the_top": "N, 3.2 Å from the guest", "at_the_end": {"neighbours": {"N": {"count": 2, "shortest_Å": 2.45, "mean_Å": 2.46}, "Ta": {"count": 9, "shortest_Å": 2.7, "mean_Å": 2.97}}, "charge_e": -0.15, "volume_Å³": 19.4, "moment_μB": 0.0}, "jump_Å": 2.36, "neighbours_left_behind": 5, "other_atoms_that_moved_over_1_Å": ["N 2.6"], "band": [[0.0, 0.0], [0.6, 0.22], [1.2, 0.24], [1.4, 0.58], [1.5, 0.49], [1.5, 1.03], [1.7, 1.55], [1.9, 1.56], [2.2, 1.58], [2.2, 1.37], [2.4, 1.29]], "other_bands'_tops_eV": ["3.69 (unfinished)", "6.47 (unfinished)"], "proposed_paths_that_gave_no_band": 1, "moved_with_spin": false, "rise_in_the_cell's_pressure_from_start_to_top_GPa": 0.9}}], "run_times": ["a search for paths on the learned potential PET-MAD-S 1.6 (109 atoms): 3,434 s on 16 vCPUs (AMD EPYC).", "r²SCAN relaxations and elastic bands in our DFT code, for a guest in a void, 12 runs (109 atoms): 37 to 146 s each on one H200.", "searches for saddles and their ends with a learned potential, and not DFT, 6 runs (109 atoms): 30 to 132 s each on one shared H100.", "searches for lower electronic states, and single points in r²SCAN, PBEsol and RPBE, in our DFT code, 8 runs (108 to 109 atoms): 59 to 141 s each on one H200.", "a search for paths on the learned potential PET-MAD-S 1.6 (109 atoms): 1,119 s on 4 vCPUs (AMD EPYC).", "r²SCAN relaxation of an element's crystal in our DFT code (1 atoms): 19 s on 8 vCPUs (AMD EPYC).", "PBEsol relaxation of an element's crystal in our DFT code (1 atoms): 16 s on 8 vCPUs (AMD EPYC).", "RPBE relaxation of an element's crystal in our DFT code (1 atoms): 20 s on 8 vCPUs (AMD EPYC).", "searches for lower electronic states, and single points in r²SCAN, PBEsol and RPBE, in our DFT code (108 atoms): 56 s on one H100."]}